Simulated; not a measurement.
{"formula": "Pd3Bi2S2", "space_group": "C2/m", "property": "vacancy", "of": {"defect": "Bi vacancy", "site": ["Bi", "4i", 0.2802, 0, 0.783], "charge": 0}, "method": {"name": "r²SCAN supercell, relaxed in a fixed cell", "program": "dft", "known_error": "In 25 pure metals the vacancy's energy was 0.3 eV from the measured one on average and up to 1.1 eV off; no alloy or metallic compound was checked, and of magnetic compounds only two oxides, whose O vacancies were 0.3 and 0.9 eV too high."}, "notes": ["It is in a supercell of 56 atoms that repeats every 11.8 Å.", "In the compound the chemical potential of Bi is at most its element's, and wherever it is lower, the vacancy costs less by as much.", "An element's sites are numbered in the order in which the structure lists them.", "The values leave out spin–orbit coupling.", "The remaining notes are on the crystal's structure and ground state.", "A real form can lie above another if it is made at high pressure or temperature. DFT can also misrank two forms, as r²SCAN puts rutile above anatase, and hcp Co above bcc."], "caution": "The crystal's structure or ground state is in some doubt; see the notes after the results.", "structure": {"cell": {"a": 11.916, "b": 8.387, "c": 8.335, "beta": 134.25}, "sites": [["Pd", "4e", 0.25, 0.25, 0], ["Pd", "4g", 0, 0.2227, 0], ["Pd", "4i", 0.4728, 0, 0.6948], ["Bi", "4i", 0.2474, 0, 0.2366], ["Bi", "4i", 0.2802, 0, 0.783], ["S", "8j", 0.0225, 0.2206, 0.3032]], "relaxed_in": "r²SCAN", "starting_structure": "a calculated one from the Materials Project"}, "values": {"formation_energy_with_its_atom_put_in_its_element_eV": 0.41, "the_same_with_no_atom_moved_eV": 0.58, "element_as": "rhombohedral Bi (space group R-3m)", "change_of_net_moment_muB": 0.0}, "ground_state": {"method": "r²SCAN", "program": "dft", "energy_above_hull_meV_per_atom": 11, "magnetic_order": "none"}, "notes_on_the_results": {"notes": ["Of the sites that DFT relaxed, the cheapest is Bi2.", "Relaxing moves the nearest atoms: 6 Pd by up to 0.13 Å outwards; 2 S by under 0.01 Å.", "A learned potential (PET-OMat) gave DFT its first guesses, and found no other low minimum by pushing the atoms around this vacancy. Also relaxed: Bi1, 0.55 eV higher (its largest move is Pd's 0.22 Å). That comparison is only on the relaxation's coarser k-points.", "The remaining notes are on the crystal's structure and ground state.", "The crystal lies 11 meV per atom above another structure of this formula, one from the Materials Project in space group I2_13."]}, "run_times": {"this_property": ["The learned potential PET-OMat, relaxations of a supercell with a vacancy (55 atoms, 2 defect positions): 33 s on 16 vCPUs (AMD EPYC).", "r²SCAN relaxation in a fixed cell, 3 runs (16 k-points): from 38 s (56 atoms, 4 steps) to 78 s (55 atoms, 5 steps) on 16 vCPUs (Intel Xeon), summing to 2.8 min.", "r²SCAN single point, 8 runs: from 26 s (14 atoms, 500 k-points) to 2.8 min (55 atoms, 5×5×5 k-mesh) on 16 vCPUs (Intel Xeon), summing to 10 min.", "r²SCAN single point (14 atoms, 4×4×4 k-mesh): 21 s on 4 vCPUs (Intel Xeon).", "Together these used 3.7 vCPU-hours.", "Its runs, timed or not, include those on the perfect crystal, but not any shared ones behind its element's energy."]}}